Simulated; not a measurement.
{"formula": "ZrIn", "space_group": "P4/mmm", "property": "surface energy and work function", "of": {"face": "(1 0 0)", "terminations": ["In, with Zr at 1.57 Å beneath it as cut", "Zr, with In at 1.57 Å beneath it as cut"]}, "method": {"name": "r²SCAN on a slab", "program": "dft", "known_error": "In our r²SCAN tests, work functions were 0.2 eV too low on average and up to 0.7 (37 faces of 16 crystals), and five elements' mean surface energies within 21% of measurement; compounds' are untested."}, "notes": ["The surface stress is rough: in our test on one face of a metal, it went from 0.8 to 1.9 N/m with the mesh and the thickness.", "The cut breaks 28.7 Zr–In (3.14 Å), 7.2 In–In (3.15 Å) and 7.2 Zr–Zr (3.15 Å) bonds per nm², for the two new faces together.", "The slab's two sides differ, so its energy and stress are their means, and any pair of numbers is in the order of the terminations.", "The slab is bare and stoichiometric. A learned potential (PET-OMat) chose its cut and starting positions, from which r²SCAN relaxed it, with its middle held. A reconstruction may have been missed, and no other thickness was tried."], "structure": {"cell": {"a": 3.146, "c": 4.432}, "sites": [["Zr", "1a", 0, 0, 0], ["In", "1d", 0.5, 0.5, 0.5]], "relaxed_in": "r²SCAN", "starting_structure": "a calculated one from the Materials Project", "slab": {"atoms": 10, "thickness_A": 15.7, "surface_cell": {"a": 3.15, "b": 4.43, "gamma": 90.0}}}, "values": {"mean_surface_energy_J_per_m2": 1.68, "work_function_eV": [4.17, 3.11], "mean_tensile_surface_stress_averaged_over_directions_N_per_m": 0.9, "outer_atoms_move_out_from_slab_middle_A": [{"In": -0.04}, {"Zr": -0.19}]}, "ground_state": {"method": "r²SCAN", "program": "dft", "energy_above_hull_meV_per_atom": 0, "magnetic_order": "none"}, "notes_on_the_results": {"notes": ["Another cut of this face gives 1.53 J/m²."]}, "run_times": {"this_property": ["The learned potential PET-OMat, first guess at the structure, which DFT may not use (2 atoms): 14 s on 4 vCPUs (AMD EPYC).", "The learned potential PET-OMat, screening and relaxations of candidate slabs, 3 runs (at most 112 atoms): from 17 s (1 face) to 38 s (12 faces) on 16 vCPUs, summing to 72 s.", "r²SCAN relaxation in a fixed cell (12 atoms, 84 k-points, cell with vacuum, 4 steps): 3 s on one H100 GPU.", "r²SCAN single point, 3 runs: from 15 s (4 atoms, 2,646 k-points) to 41 s (2 atoms, 4,680 k-points) on 4 vCPUs, summing to 94 s.", "r²SCAN relaxation in a fixed cell (8 atoms, 144 k-points, cell with vacuum, 5 steps): 22 s on 4 vCPUs (AMD EPYC).", "r²SCAN relaxation in a fixed cell, 2 runs (cell with vacuum): 41 s (20 atoms, 60 k-points, 5 steps) and 58 s (10 atoms, 108 k-points, 4 steps) on 16 vCPUs (Intel Xeon).", "r²SCAN single point, 4 runs: from 13 s (2 atoms, 4,860 k-points) to 64 s (10 atoms, 234 k-points, cell with vacuum) on 4 vCPUs, summing to 2.0 min.", "r²SCAN single point (20 atoms, 126 k-points, cell with vacuum): 32 s on 16 vCPUs (Intel Xeon).", "Together these used 71 vCPU-minutes and 3 s of an H100.", "These runs were for 4 cuts of its faces together."]}}